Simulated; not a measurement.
{"formula": "La6AuIn5", "space_group": "Immm", "property": "plasma frequency and Fermi velocity", "method": {"name": "r²SCAN", "program": "The DFT code and BoltzTraP2 26.3.1", "known_error": "In our tests on 28 metals, its plasma frequencies missed the measured ones by 13% in the median and were mostly too high, most of all in the magnets Fe and FeSn, at 1.7 and 2.6 times the measured."}, "notes": ["BoltzTraP2 interpolated the bands from 1734 irreducible k-points. The sums over the Fermi surface are at 300 K, without spin–orbit coupling. The plasma frequency is Drude's, unscreened. All electrons are taken to have one mean free path λ, which isn't calculated. Correlations that make electrons heavier are left out.", "These are the figures of the magnetic order that is given, and can change much with that order."], "caution": "The crystal's structure or ground state is in some doubt; see the notes after the results.", "values": {"plasma_frequency_eV": 2.42, "rms_fermi_velocity_1e5_m_per_s": 2.83, "resistivity_times_mean_free_path_1e-16_ohm_m2": 27.3, "lowest_plasma_frequency_eV": 2.29, "highest_plasma_frequency_eV": 2.65, "resistivity_times_mean_free_path_along_best_axis_1e-16_ohm_m2": 23.5, "resistivity_times_mean_free_path_along_worst_axis_1e-16_ohm_m2": 31.7, "spin_polarisation_of_current_percent": -15}, "structure": {"cell": {"a": 5.507, "b": 8.008, "c": 16.561}, "sites": [["La", "4g", 0, 0.2374, 0], ["La", "8l", 0, 0.2571, 0.339], ["Au", "2b", 0, 0.5, 0.5], ["In", "2c", 0.5, 0.5, 0], ["In", "4i", 0, 0, 0.1743], ["In", "4j", 0.5, 0, 0.3345]], "relaxed_in": "r²SCAN", "starting_structure": "a calculated one from the Alexandria database"}, "ground_state": {"method": "r²SCAN", "program": "dft", "energy_above_hull_meV_per_atom": 52, "magnetic_order": "ferromagnetic", "kind_of_order_is_decided_in_this_method": false}, "notes_on_the_results": {"notes": ["The plasma frequency is 2.65 eV along b, 2.32 along a and 2.29 along c, with a root mean square of 2.42.", "The resistivity times λ is 23.5 × 10⁻¹⁶ Ω m² along b, 27.9 along a and 31.7 along c, with a harmonic mean of 27.3.", "The mean plasma frequency is 1.58 eV for the majority spin and 1.84 eV for the minority spin, which add in squares. In these sums the two spins have 0.43 and 0.43 states per eV and atom, with root-mean-square velocities of 2.61 and 3.03 × 10⁵ m/s. With one relaxation time, the current's spin polarisation is 15%, in favour of the minority spin.", "The remaining notes are on the crystal's structure and ground state.", "The magnetic order is undecided, since the lowest states are too close to rank with confidence. DFT often gives a metal weak moments that the real one lacks, so this one's may not be real."]}, "run_times": {"this_property": ["r²SCAN single point with band energies, 10 runs (12 atoms, 243 k-points, spin-polarised): from 40 s (bands at 42 k-points) to 2.1 min (bands at 867 k-points) on 16 vCPUs (AMD EPYC), summing to 14 min.", "BoltzTraP2, band interpolation and Boltzmann transport, 5 runs (12 atoms): from 6 s (16 bands, 42 irreducible k-points) to 32 s (16 bands, 1,734 irreducible k-points) on 4 vCPUs, summing to 60 s.", "Together these used 3.9 vCPU-hours."]}}